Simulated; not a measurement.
{"formula": "Nb3AlC2", "space_group": "P6_3/mmc", "property": "electric field gradients and quadrupole couplings", "method": {"name": "r²SCAN", "program": "dft", "known_error": "In our tests on 74 crystals, 83 quadrupole couplings of various elements lay typically 10% from the measured ones, and within 25% four times in five, though small ones can be far off."}, "notes": ["The gradients are for atoms at rest. Vzz is the tensor's principal value of largest size. A coupling is the size of eQVzz/h, for the isotope's tabulated quadrupole moment Q (Stone, IAEA, INDC(NDS)-0833, 2021). A site's number counts its element's sites in the structure's order."], "caution": "Some of these results are doubtful; see the notes after them.", "values": {"sites": {"Nb1": {"Vzz_1e21_V_per_m2": -1.41, "asymmetry": 0.0, "isotope": "93Nb", "quadrupole_coupling_size_MHz": 10.9, "highest_NQR_line_MHz": 1.82}, "Nb2": {"Vzz_1e21_V_per_m2": 4.35, "asymmetry": 0.0, "isotope": "93Nb", "quadrupole_coupling_size_MHz": 33.7, "highest_NQR_line_MHz": 5.62}, "Al": {"Vzz_1e21_V_per_m2": -4.1, "asymmetry": 0.0, "Vzz_axis": "along c", "isotope": "27Al", "quadrupole_coupling_size_MHz": 14.5, "highest_NQR_line_MHz": 4.36}, "C": {"Vzz_1e21_V_per_m2": -0.17, "asymmetry": 0.0}}}, "structure": {"cell": {"a": 3.113, "c": 19.222}, "sites": [["Nb", "2a", 0, 0, 0], ["Nb", "4f", "1/3", "2/3", 0.1335], ["Al", "2b", 0, 0, 0.25], ["C", "4f", "1/3", "2/3", 0.5688]], "relaxed_in": "r²SCAN", "starting_structure": "a calculated one from the Materials Project"}, "ground_state": {"method": "r²SCAN", "program": "dft", "energy_above_hull_meV_per_atom": 0, "magnetic_order": "none"}, "notes_on_the_results": {"notes": ["By Löwdin's projections, Al's p orbital along the axis of Vzz holds 0.94 electrons, and the two across it 0.65 each on average. These counts move charge from anions to cations, so they compare only between sites with like neighbours, and to about 0.03 electron. In our tests such counts followed large changes of a gradient, but not always those of about 10%.", "At Nb1, Nb2 and C, a coarser mesh of k-points may change the gradient by up to a quarter, or by 0.04 × 10²¹ V/m² where it is small."]}, "run_times": {"this_property": ["r²SCAN single point with electric field gradients (12 atoms, 1,600 k-points): 6 s on 16 vCPUs (AMD EPYC).", "r²SCAN single point with electric field gradients (12 atoms, 768 k-points): 5 s on 4 vCPUs (AMD EPYC).", "r²SCAN single point (12 atoms, 768 k-points): 19 s on 4 vCPUs (Intel Xeon).", "Together these used 3.2 vCPU-minutes."]}}